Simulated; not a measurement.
{"material": "V₃Sn on Si(111)", "family": "metallic compounds on silicon and germanium", "design": {"semiconductor": "Si", "face": "(111)", "contact": "V3Sn"}, "name": "V₃Sn on Si(111)", "semiconductor": "Si", "semiconductor_face": "(111)", "contact": "V3Sn", "contact_structure": "relaxed from COD 1540204", "contact_space_group": "Pm-3n", "spin": "none, so any magnetic order is left out", "terminating_element": null, "segregated_element": null, "method": "Periodic cells of alternating semiconductor and contact, each with two interfaces and its own orientation of the contact, which takes the strain. The learned potential PET-MAD chose each cell's endings and arrangement. Our DFT code then relaxed all but the semiconductor's middle in r²SCAN (PAW, 480 eV). A barrier joins r²SCAN's Fermi level to the bulk's HSE06 band edges through the electrostatic potential in that middle, with spin–orbit coupling in the valence edge. It and the interface energy are means of the cell's two interfaces. The interface energy is against the bulk semiconductor and the strained contact, whose strain energy is the learned potential's, at the chemical potentials given, which are in the middle of any range that is left free, and against the pure element for any added atoms. That with no reservoir has each cell at the potentials that favour it least, of those that the two crystals allow. A relaxation has settled once its forces are under 0.12 eV/Å and the next step promises under 0.03 eV, or once they are under 0.35 eV/Å and two steps have gained under 0.03 eV.", "check_against_measurements": {"summary": "This method failed its comparison with measurements on such contacts. Against published barriers of 12 compound contacts on Si and Ge, half of them sputtered nitrides and most with one reading, it was 0.30 eV off (root mean square). The difference between two contacts was 0.36 eV off, which is worse than the 0.26 eV of predicting none, and had the right sign in only 7 of 18 pairs that differ by 0.2 eV or more. Three of the nitrides, including the worst miss, had an amorphous layer at the interface, which the calculation lacks, but it fails without them too. SiGe and interface energies are unchecked. So these values are this method's, and aren't known to be a real contact's.", "properties": {}}, "notes": ["with one cell, the barrier is that of the arrangement found, and another search could give a different one", "every interface is clean and at 0 K; the search lets the outer 3 to 4 Å of each crystal mix, which for a reactive metal can take up most or all of the contact, as that may be only 11 Å thick", "the search is short and can miss the lowest arrangement, and the barriers have no image lowering or band bending", "the k-mesh is shifted to leave out the zone's centre, so states at a band's very edge aren't sampled; a negative barrier means that the Fermi level lies in the band, and its size is rough", "VASP supplied the band edges' small steps from the k-mesh to the true extrema, and the spin–orbit shift"], "electron_barrier_eV": 0.24, "hole_barrier_eV": 0.88, "hse06_band_gap_eV": 1.12, "interface_energy_J_per_m2": 0.07, "interface_energy_with_no_reservoir_J_per_m2": 0.22, "values_are": "means over the cells", "cells_without_a_result": 0, "barrier_standard_error_eV": 0.14, "barrier_standard_error_is": "from the 0.14 eV by which such a contact's cells usually scatter", "chemical_potentials_against_the_elements_eV": {"Si": 0.0, "V": -0.09, "Sn": -0.27}, "cells": [{"contact_face": "(110)", "contact_strains_percent": [3.9, -4.5], "area_angstrom2": 102.5, "formula": "Si126Sn18V75", "electron_barrier_eV": 0.24, "hole_barrier_eV": 0.88, "interface_energy_J_per_m2": 0.07, "k_mesh": [4, 2, 1], "largest_force_eV_per_angstrom": 0.082, "relaxation_settled": true, "thickest_mixed_layer_angstrom": 1.2, "contact_atoms": 93, "contact_atoms_over_3.6_angstrom_from_the_semiconductors": 54, "structure_from_the_learned_potential": {"lattice_angstrom": [[0.0, 6.662, 0.0], [-15.386, 0.0, 0.0], [6.014, -0.041, 36.943]], "species": ["Sn", "Sn", "Sn", "Sn", "Sn", "Sn", "V", "V", "V", "V", "V", "V", "V", "V", "V", "V", "V", "V", "V", "V", "V", "V", "V", "V", "Si", "Si", "Si", "Si", "Si", "Si", "Si", "Si", "Si", "Si", "Si", "V", "Si", "Si", "Si", "Si", "Si", "Si", "Si", "Si", "Si", "Si", "Si", "Si", "Si", "Si", "Si", "Si", "Si", "Si", "Si", "Si", "Si", "Si", "Si", "Si", "Si", "Si", "Si", "Si", "Si", "Si", "Si", "Si", "Si", "Si", "Si", "Si", "Si", "Si", "Si", "Si", "Si", "Si", "Si", "Si", "Si", "Si", "Si", "Si", "Si", "Si", "Si", "Si", "Si", "Si", "Si", "Si", "Si", "Si", "Si", "Si", "Si", "Si", "Si", "Si", "Si", "Si", "Si", "Si", "Si", "Si", "Si", "Si", "Si", "Si", "Si", "Si", "Si", "Si", "Si", "Si", "Si", "Si", "Si", "Si", "Si", "Si", "Si", "Si", "Si", "Si", "Si", "Si", "Si", "Si", "Si", "Si", "Si", "Si", "Si", "Si", "Si", "Si", "Si", "Si", "Si", "V", "V", "Si", "Si", "Si", "Si", "Si", "Si", "Si", "Si", "Si", "Si", "V", "V", "V", "V", "V", "V", "V", "V", "V", "V", "V", "V", "V", "V", "V", "V", "V", "V", "Sn", "Sn", "Sn", "Sn", "Sn", "Sn", "V", "V", "V", "V", "V", "V", "V", "V", "V", "V", "V", "V", "V", "V", "V", "V", "V", "V", "Sn", "Sn", "Sn", "Sn", "Sn", "Sn", "V", "V", "V", "V", "V", "V", "V", "V", "V", "V", "V", "V", "V", "V", "V", "V", "V", "V"], "cartesian_positions_angstrom": [[-7.534, 5.063, -15.054], [-15.252, 1.773, -15.026], [-4.98, 1.715, -15.006], [-2.382, 5.034, -14.953], [-10.128, 1.755, -14.952], [-12.577, 4.99, -14.94], [-15.177, 5.804, -14.195], [-2.381, 0.947, -14.159], [-12.637, 0.897, -14.136], [-7.555, 1.015, -14.143], [-10.054, 5.844, -14.118], [-4.99, 5.825, -14.121], [-6.311, 3.4, -13.254], [-3.839, 3.46, -13.258], [-13.887, 3.284, -13.211], [-8.779, 3.399, -13.21], [-1.155, 3.409, -13.009], [-11.353, 3.363, -12.968], [-14.825, 0.776, -12.574], [-7.627, 5.898, -12.49], [-2.01, 5.952, -12.346], [-5.057, 0.957, -12.346], [-10.012, 0.959, -12.282], [-12.531, 5.706, -12.258], [-14.994, 5.097, -11.853], [-2.702, 1.639, -11.883], [-12.536, 1.538, -11.779], [-9.968, 5.099, -11.796], [-5.432, 5.211, -11.767], [-7.503, 1.749, -11.755], [-14.98, 2.601, -11.076], [-3.097, 4.211, -11.092], [-5.257, 2.916, -10.91], [-9.704, 2.86, -10.838], [-12.919, 3.809, -10.733], [-7.557, 4.172, -10.777], [-3.734, 6.481, -10.537], [-0.666, 0.353, -10.501], [-8.548, 6.597, -10.398], [-11.274, 6.655, -10.388], [-1.628, 2.744, -10.099], [-5.759, 3.295, -8.482], [-9.597, 3.288, -8.425], [-13.351, 3.401, -8.376], [-0.047, 6.687, -8.252], [-3.844, 6.656, -8.22], [-7.766, 6.645, -8.205], [-11.519, 0.024, -8.111], [-1.884, 3.329, -7.923], [-7.68, 4.389, -7.55], [-13.482, 1.168, -7.522], [-5.8, 1.119, -7.526], [-11.456, 4.436, -7.469], [-3.902, 4.432, -7.472], [-15.288, 4.474, -7.465], [-9.614, 1.153, -7.41], [-1.937, 1.07, -7.368], [-5.77, 1.11, -5.104], [-7.693, 4.442, -5.104], [-1.923, 1.11, -5.104], [-3.846, 4.442, -5.104], [-13.462, 1.11, -5.104], [0.0, 4.442, -5.104], [-9.616, 1.11, -5.104], [-11.539, 4.442, -5.104], [-3.846, 2.221, -4.318], [-5.77, 5.552, -4.318], [0.0, 2.221, -4.318], [-1.923, 5.552, -4.318], [-11.539, 2.221, -4.318], [-13.462, 5.552, -4.318], [-7.693, 2.221, -4.318], [-9.616, 5.552, -4.318], [-3.846, 2.221, -1.963], [-5.77, 5.552, -1.963], [0.0, 2.221, -1.963], [-1.923, 5.552, -1.963], [-11.539, 2.221, -1.963], [-13.462, 5.552, -1.963], [-7.693, 2.221, -1.963], [-9.616, 5.552, -1.963], [-1.923, 3.331, -1.178], [-3.846, 0.0, -1.178], [-13.462, 3.331, -1.178], [0.0, 6.662, -1.178], [-9.616, 3.331, -1.178], [-11.539, 6.662, -1.178], [-5.77, 3.331, -1.178], [-7.693, 6.662, -1.178], [-1.923, 3.331, 1.178], [-3.846, 6.662, 1.178], [-13.462, 3.331, 1.178], [0.0, 6.662, 1.178], [-9.616, 3.331, 1.178], [-11.539, 6.662, 1.178], [-5.77, 3.331, 1.178], [-7.693, 6.662, 1.178], [0.0, 4.442, 1.963], [-1.923, 1.11, 1.963], [-11.539, 4.442, 1.963], [-13.462, 1.11, 1.963], [-7.693, 4.442, 1.963], [-9.616, 1.11, 1.963], [-3.846, 4.442, 1.963], [-5.77, 1.11, 1.963], [0.0, 4.442, 4.318], [-1.923, 1.11, 4.318], [-11.539, 4.442, 4.318], [-13.462, 1.11, 4.318], [-7.693, 4.442, 4.318], [-9.616, 1.11, 4.318], [-3.846, 4.442, 4.318], [-5.77, 1.11, 4.318], [-13.462, 5.552, 5.104], [0.0, 2.221, 5.104], [-9.616, 5.552, 5.104], [-11.539, 2.221, 5.104], [-5.77, 5.552, 5.104], [-7.693, 2.221, 5.104], [-1.923, 5.552, 5.104], [-3.846, 2.221, 5.104], [-3.865, 2.192, 7.385], [-11.565, 2.133, 7.412], [-13.463, 5.565, 7.47], [-0.035, 2.186, 7.484], [-9.598, 5.562, 7.476], [-5.755, 5.603, 7.488], [-7.707, 2.182, 7.505], [-1.918, 5.603, 7.527], [-13.458, 3.316, 8.079], [-5.754, 3.344, 8.091], [-9.687, 3.314, 8.116], [-1.989, 3.338, 8.127], [-11.524, 6.608, 8.345], [-3.838, 0.053, 8.372], [-7.688, 6.645, 8.419], [-15.335, 0.01, 8.428], [-13.133, 3.324, 10.336], [-10.238, 3.325, 10.346], [-2.59, 3.347, 10.342], [-5.413, 3.37, 10.348], [-1.555, 5.827, 10.679], [-9.224, 0.868, 10.809], [-11.452, 6.244, 10.725], [-3.76, 0.48, 10.737], [-14.743, 0.464, 10.77], [-7.05, 6.236, 10.784], [-14.55, 4.822, 11.626], [-1.429, 1.606, 11.641], [-6.818, 1.87, 11.662], [-9.115, 5.069, 11.663], [-3.956, 4.916, 11.702], [-11.649, 1.791, 11.711], [-11.791, 4.302, 12.138], [-4.088, 2.394, 12.158], [-14.264, 2.347, 12.219], [-6.553, 4.35, 12.226], [-1.504, 4.137, 12.322], [-9.176, 2.564, 12.352], [-13.064, 6.641, 12.811], [-5.364, 0.042, 12.834], [-10.421, 0.075, 13.07], [-2.731, 6.622, 13.073], [-0.257, 6.577, 13.112], [-7.943, 0.114, 13.134], [-14.326, 4.168, 13.988], [-6.633, 2.521, 14.021], [-11.765, 2.504, 14.019], [-1.493, 2.336, 14.014], [-4.064, 4.189, 14.012], [-9.182, 4.356, 14.033], [-11.795, 5.082, 14.808], [-4.1, 1.613, 14.816], [-14.282, 1.586, 14.838], [-6.584, 5.098, 14.852], [-1.509, 4.943, 14.904], [-9.209, 1.745, 14.924], [-11.738, 0.945, 15.802], [-1.503, 0.876, 15.753], [-6.655, 0.971, 15.794], [-9.197, 5.813, 15.771], [-14.352, 5.715, 15.782], [-4.032, 5.751, 15.794], [-7.88, 3.406, 16.648], [-13.034, 3.342, 16.592], [-2.816, 3.291, 16.635], [-10.509, 3.414, 16.646], [-0.186, 3.286, 16.631], [-5.344, 3.34, 16.605], [-9.198, 0.952, 17.533], [-14.315, 0.902, 17.513], [-4.079, 0.922, 17.504], [-11.766, 5.774, 17.508], [-1.5, 5.745, 17.519], [-6.622, 5.783, 17.522], [-9.19, 5.047, 18.409], [-14.319, 4.982, 18.406], [-4.069, 4.998, 18.405], [-11.761, 1.7, 18.417], [-1.502, 1.658, 18.391], [-6.632, 1.694, 18.42], [-11.749, 4.278, 19.316], [-1.507, 4.233, 19.274], [-6.637, 4.272, 19.318], [-9.193, 2.473, 19.287], [-14.332, 2.419, 19.301], [-4.059, 2.418, 19.311], [-7.881, 0.001, 20.214], [-13.038, 0.002, 20.178], [-2.819, 0.044, 20.173], [-10.49, 0.015, 20.189], [-0.21, 0.013, 20.144], [-5.347, 0.004, 20.196], [-9.141, 4.28, 21.032], [-14.327, 4.255, 21.053], [-4.053, 4.246, 21.022], [-11.804, 2.451, 21.049], [-1.549, 2.434, 21.031], [-6.655, 2.43, 21.05]]}, "structure_relaxed_in_r2scan": {"lattice_angstrom": [[0.0, 6.662, 0.0], [-15.386, 0.0, 0.0], [6.0, -0.08, 36.96]], "species": ["Sn", "Sn", "Sn", "Sn", "Sn", "Sn", "V", "V", "V", "V", "V", "V", "V", "V", "V", "V", "V", "V", "V", "V", "V", "V", "V", "V", "Si", "Si", "Si", "Si", "Si", "Si", "Si", "Si", "Si", "Si", "Si", "V", "Si", "Si", "Si", "Si", "Si", "Si", "Si", "Si", "Si", "Si", "Si", "Si", "Si", "Si", "Si", "Si", "Si", "Si", "Si", "Si", "Si", "Si", "Si", "Si", "Si", "Si", "Si", "Si", "Si", "Si", "Si", "Si", "Si", "Si", "Si", "Si", "Si", "Si", "Si", "Si", "Si", "Si", "Si", "Si", "Si", "Si", "Si", "Si", "Si", "Si", "Si", "Si", "Si", "Si", "Si", "Si", "Si", "Si", "Si", "Si", "Si", "Si", "Si", "Si", "Si", "Si", "Si", "Si", "Si", "Si", "Si", "Si", "Si", "Si", "Si", "Si", "Si", "Si", "Si", "Si", "Si", "Si", "Si", "Si", "Si", "Si", "Si", "Si", "Si", "Si", "Si", "Si", "Si", "Si", "Si", "Si", "Si", "Si", "Si", "Si", "Si", "Si", "Si", "Si", "Si", "V", "V", "Si", "Si", "Si", "Si", "Si", "Si", "Si", "Si", "Si", "Si", "V", "V", "V", "V", "V", "V", "V", "V", "V", "V", "V", "V", "V", "V", "V", "V", "V", "V", "Sn", "Sn", "Sn", "Sn", "Sn", "Sn", "V", "V", "V", "V", "V", "V", "V", "V", "V", "V", "V", "V", "V", "V", "V", "V", "V", "V", "Sn", "Sn", "Sn", "Sn", "Sn", "Sn", "V", "V", "V", "V", "V", "V", "V", "V", "V", "V", "V", "V", "V", "V", "V", "V", "V", "V"], "cartesian_positions_angstrom": [[-7.491, 5.107, -15.044], [-15.202, 1.823, -15.051], [-4.957, 1.732, -15.007], [-2.336, 5.054, -15.002], [-10.118, 1.806, -14.925], [-12.534, 5.023, -14.924], [-15.152, 5.875, -14.207], [-2.299, 0.962, -14.158], [-12.645, 0.937, -14.093], [-7.559, 1.032, -14.104], [-10.021, 5.894, -14.074], [-4.932, 5.849, -14.088], [-6.278, 3.433, -13.25], [-3.79, 3.475, -13.261], [-13.876, 3.322, -13.171], [-8.743, 3.468, -13.169], [-1.13, 3.421, -13.052], [-11.334, 3.408, -12.887], [-14.815, 0.806, -12.586], [-7.606, 5.938, -12.477], [-2.034, 5.921, -12.39], [-5.041, 0.961, -12.348], [-9.985, 0.998, -12.28], [-12.547, 5.739, -12.251], [-15.024, 5.125, -11.876], [-2.649, 1.635, -11.868], [-12.497, 1.548, -11.746], [-9.948, 5.148, -11.741], [-5.414, 5.222, -11.734], [-7.464, 1.816, -11.713], [-15.034, 2.626, -11.067], [-3.146, 4.24, -11.058], [-5.216, 2.907, -10.934], [-9.691, 2.891, -10.835], [-12.895, 3.826, -10.756], [-7.526, 4.241, -10.666], [-3.743, 6.507, -10.542], [-0.709, 0.268, -10.547], [-8.553, 6.672, -10.407], [-11.272, 6.678, -10.377], [-1.67, 2.808, -10.08], [-5.758, 3.285, -8.501], [-9.614, 3.278, -8.431], [-13.375, 3.383, -8.412], [-0.072, 6.672, -8.286], [-3.851, 6.653, -8.222], [-7.784, 6.637, -8.203], [-11.536, 0.007, -8.108], [-1.891, 3.306, -7.877], [-7.679, 4.366, -7.556], [-13.503, 1.154, -7.531], [-5.809, 1.113, -7.53], [-11.482, 4.413, -7.468], [-3.91, 4.419, -7.471], [-15.295, 4.464, -7.468], [-9.633, 1.141, -7.401], [-1.942, 1.05, -7.36], [-5.77, 1.11, -5.104], [-7.693, 4.442, -5.104], [-1.923, 1.11, -5.104], [-3.846, 4.442, -5.104], [-13.462, 1.11, -5.104], [0.0, 4.442, -5.104], [-9.616, 1.11, -5.104], [-11.539, 4.442, -5.104], [-3.846, 2.221, -4.318], [-5.77, 5.552, -4.318], [0.0, 2.221, -4.318], [-1.923, 5.552, -4.318], [-11.539, 2.221, -4.318], [-13.462, 5.552, -4.318], [-7.693, 2.221, -4.318], [-9.616, 5.552, -4.318], [-3.846, 2.221, -1.963], [-5.77, 5.552, -1.963], [0.0, 2.221, -1.963], [-1.923, 5.552, -1.963], [-11.539, 2.221, -1.963], [-13.462, 5.552, -1.963], [-7.693, 2.221, -1.963], [-9.616, 5.552, -1.963], [-1.923, 3.331, -1.178], [-3.846, 0.0, -1.178], [-13.462, 3.331, -1.178], [0.0, 6.662, -1.178], [-9.616, 3.331, -1.178], [-11.539, 6.662, -1.178], [-5.77, 3.331, -1.178], [-7.693, 6.662, -1.178], [-1.923, 3.331, 1.178], [-3.846, 6.662, 1.178], [-13.462, 3.331, 1.178], [0.0, 6.662, 1.178], [-9.616, 3.331, 1.178], [-11.539, 6.662, 1.178], [-5.77, 3.331, 1.178], [-7.693, 6.662, 1.178], [0.0, 4.442, 1.963], [-1.923, 1.11, 1.963], [-11.539, 4.442, 1.963], [-13.462, 1.11, 1.963], [-7.693, 4.442, 1.963], [-9.616, 1.11, 1.963], [-3.846, 4.442, 1.963], [-5.77, 1.11, 1.963], [0.0, 4.442, 4.318], [-1.923, 1.11, 4.318], [-11.539, 4.442, 4.318], [-13.462, 1.11, 4.318], [-7.693, 4.442, 4.318], [-9.616, 1.11, 4.318], [-3.846, 4.442, 4.318], [-5.77, 1.11, 4.318], [-13.462, 5.552, 5.104], [0.0, 2.221, 5.104], [-9.616, 5.552, 5.104], [-11.539, 2.221, 5.104], [-5.77, 5.552, 5.104], [-7.693, 2.221, 5.104], [-1.923, 5.552, 5.104], [-3.846, 2.221, 5.104], [-3.859, 2.204, 7.386], [-11.554, 2.14, 7.416], [-13.451, 5.579, 7.462], [-0.028, 2.206, 7.483], [-9.585, 5.574, 7.466], [-5.743, 5.613, 7.485], [-7.711, 2.182, 7.51], [-1.894, 5.623, 7.531], [-13.448, 3.327, 8.086], [-5.755, 3.347, 8.095], [-9.684, 3.33, 8.132], [-1.986, 3.353, 8.146], [-11.511, 6.603, 8.352], [-3.824, 0.063, 8.392], [-7.679, 6.633, 8.426], [-15.315, 0.032, 8.427], [-13.163, 3.301, 10.339], [-10.267, 3.401, 10.359], [-2.619, 3.275, 10.364], [-5.44, 3.378, 10.348], [-1.564, 5.769, 10.623], [-9.202, 0.925, 10.724], [-11.46, 6.236, 10.737], [-3.786, 0.472, 10.762], [-14.739, 0.488, 10.772], [-7.041, 6.194, 10.795], [-14.554, 4.824, 11.626], [-1.446, 1.555, 11.627], [-6.83, 1.856, 11.663], [-9.12, 5.122, 11.648], [-3.963, 4.886, 11.673], [-11.652, 1.808, 11.654], [-11.841, 4.321, 12.152], [-4.138, 2.37, 12.179], [-14.302, 2.358, 12.239], [-6.563, 4.332, 12.251], [-1.523, 4.112, 12.321], [-9.194, 2.573, 12.334], [-13.081, 6.649, 12.8], [-5.38, 0.026, 12.834], [-10.426, 0.11, 13.04], [-2.734, 6.579, 13.045], [-0.251, 6.548, 13.111], [-7.93, 0.129, 13.143], [-14.324, 4.152, 13.972], [-6.625, 2.529, 14.0], [-11.785, 2.519, 13.964], [-1.494, 2.336, 13.994], [-4.074, 4.164, 13.987], [-9.176, 4.355, 14.008], [-11.796, 5.096, 14.803], [-4.096, 1.589, 14.826], [-14.29, 1.573, 14.852], [-6.587, 5.099, 14.87], [-1.513, 4.922, 14.914], [-9.215, 1.768, 14.918], [-11.73, 0.96, 15.784], [-1.504, 0.87, 15.752], [-6.668, 0.978, 15.798], [-9.196, 5.813, 15.741], [-14.359, 5.7, 15.786], [-4.028, 5.728, 15.807], [-7.881, 3.407, 16.67], [-13.036, 3.342, 16.581], [-2.831, 3.278, 16.653], [-10.522, 3.44, 16.646], [-0.189, 3.26, 16.65], [-5.342, 3.329, 16.602], [-9.191, 0.969, 17.513], [-14.326, 0.89, 17.525], [-4.074, 0.913, 17.506], [-11.777, 5.766, 17.491], [-1.5, 5.732, 17.528], [-6.616, 5.779, 17.527], [-9.195, 5.068, 18.404], [-14.322, 4.962, 18.422], [-4.072, 4.99, 18.429], [-11.757, 1.697, 18.399], [-1.51, 1.647, 18.416], [-6.632, 1.69, 18.434], [-11.736, 4.273, 19.306], [-1.519, 4.221, 19.308], [-6.653, 4.276, 19.346], [-9.196, 2.489, 19.287], [-14.328, 2.392, 19.312], [-4.063, 2.408, 19.357], [-7.87, -0.034, 20.236], [-13.022, 0.0, 20.169], [-2.83, 0.049, 20.217], [-10.481, 0.043, 20.188], [-0.207, -0.001, 20.147], [-5.339, 0.011, 20.216], [-9.086, 4.276, 21.015], [-14.308, 4.248, 21.096], [-4.011, 4.246, 21.048], [-11.797, 2.421, 21.039], [-1.546, 2.431, 21.067], [-6.636, 2.433, 21.049]]}}], "notes_on_the_results": {"notes": ["the search could add or remove atoms at the chemical potentials given, as if from a reservoir, and the interface energy includes what that gained; had the two crystals been their only source, with pure elements left over, the same cells would give 0.22 J/m², or less if those elements reacted in turn"]}, "run_times": ["structure search with the learned potential PET-MAD, 2 runs (89 to 219 atoms): 500 to 1,264 s each on 16 vCPUs (AMD EPYC).", "r²SCAN relaxation in our DFT code (219 atoms): 339 s on 16 vCPUs (AMD EPYC).", "r²SCAN single point in our DFT code (219 atoms): 4,383 s on 16 vCPUs (Intel Xeon)."]}